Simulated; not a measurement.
{"formula": "PdHfF6", "space_group": "P-31c", "property": "refractive index and optical absorption", "method": {"name": "r²SCAN by independent particles, moved to HSE06's gap, without excitons, local fields, phonons or spin–orbit coupling", "program": "dft", "known_error": "We have no test on magnets, and in our tests on 54 other crystals with direct gaps over 1.2 eV, it missed the refractive index measured below the gap by 3% on average."}, "notes": ["In a magnet one shift for all transitions is crude, and those within an ion's own shell, which colour many such crystals, are missing.", "The onsets share the error of HSE06's gap. In our one test on a magnet of a 4d or 5d metal HSE06's gap was about 2 eV wider than the measured one, and in 44 magnetic insulators of 3d metals it missed by 0.7 eV on average.", "The remaining notes are on the crystal's structure and ground state.", "r²SCAN can choose the wrong magnetic order, or give one to a crystal that really has none."], "caution": "Some of these results are doubtful; see the notes after them.", "structure": {"cell": {"a": 5.16, "c": 10.009}, "sites": [["Pd", "2c", "1/3", "2/3", 0.25], ["Hf", "2b", 0, 0, 0], ["F", "12i", 0.0131, 0.3213, 0.1174]], "relaxed_in": "r²SCAN", "starting_structure": "a calculated one from the Alexandria database"}, "values": {"refractive_index_at_long_wavelengths": 1.57, "electronic_permittivity": 2.47, "refractive_index_at_589_nm": 1.59, "refractive_index_at_589_nm_by_polarisation": {"across c": 1.58, "along c": 1.61}, "birefringence_at_long_wavelengths": 0.028, "birefringence_at_589_nm": 0.031, "abbe_number": 46, "onset_of_direct_absorption_at_1_per_μm_eV": 4.44, "onset_above_band_gap_eV": 0.0, "onset_of_direct_absorption_at_10_per_μm_eV": 4.49, "direct_absorption_at_589_nm_per_μm": 0, "efficiency_of_an_ideal_solar_cell_0.5_μm_thick_by_direct_absorption_percent": 0.0}, "ground_state": {"method": "r²SCAN", "program": "dft", "energy_above_hull_meV_per_atom": 43, "magnetic_order": "antiferromagnetic"}, "notes_on_the_results": {"notes": ["Every transition is moved up by 1.82 eV, which makes the least direct gap 4.44 eV, as in HSE06. That is also its band gap, to within 0.02 eV.", "The transition across r²SCAN's least direct gap is weak: its Kane energy 2|p|²/m is 0.02 eV, as a mean over polarisations (0.00 across c and 0.06 along c). No transition at that point up to 3.0 eV higher has a mean Kane energy of 1 eV. But absorption is strong just above that gap, so the transition across the least direct gap doesn't describe the edge.", "Up to 11 eV, the mean ε₂, smoothed by 0.1 eV, has peaks of 1.1 at 4.6 eV, 1.3 at 7.0 eV, 2.5 at 8.4 eV and 0.81 at 9.2 eV.", "The order of its spins splits polarisations that the given structure makes alike, so the spread of the onsets is unsure, and the birefringence may owe something to that order.", "The remaining notes are on the crystal's structure and ground state.", "Another structure of this formula, one built by analogy in space group R-3, lies 7 meV per atom below the crystal.", "Without a U, the gap in r²SCAN of a compound with moments on an open d shell can be several times too narrow."]}, "run_times": {"this_property": ["HSE06 single point with band energies (32 atoms, 16 k-points, bands at 9 k-points, spin-polarised): 3.5 min on 16 vCPUs (AMD EPYC).", "r²SCAN single point with independent-particle optics (32 atoms, 128 k-points, 310 bands, k·p interpolation between the k-points, spin-polarised): 3.3 min on 16 vCPUs (AMD EPYC).", "r²SCAN single point with independent-particle optics (32 atoms, 128 k-points, 1 k-point for the optics, 91 empty bands, spin-polarised): 70 s on 16 vCPUs (AMD EPYC).", "Together these used 2.1 vCPU-hours."]}}